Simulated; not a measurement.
{"formula": "YAuOTe", "space_group": "Cmme", "property": "effective masses", "method": {"name": "r²SCAN without spin–orbit coupling or phonons, as the bare bands' conductivity masses, averaged over each edge's carriers at 300 K", "program": "The DFT code and BoltzTraP2 26.3.1", "known_error": "In our tests against HSE06 with spin–orbit coupling, r²SCAN's mean masses were 8% off for the electrons of 12 semiconductors and 13% off for the holes of nine, which were mostly too light."}, "notes": ["A carrier's mass is the harmonic mean over directions.", "The distance to the next band is the least at one k-point, among the states within 0.1 eV of the edge.", "Spin–orbit coupling on its heavy atoms can change the masses markedly.", "Coordinates of k are in the reciprocal axes of the conventional cell.", "The remaining notes are on the crystal's structure and ground state.", "With spin–orbit coupling a gap in r²SCAN is usually too narrow, so it needn't be nearer the real one than the gap without."], "caution": "The crystal's structure or ground state is in some doubt; see the notes after the results.", "structure": {"cell": {"a": 5.683, "b": 5.715, "c": 10.326}, "sites": [["Y", "4g", 0, 0.25, 0.3975], ["Au", "4e", 0.25, 0.25, 0], ["O", "4b", 0.25, 0, 0.5], ["Te", "4g", 0, 0.25, 0.779]], "relaxed_in": "r²SCAN", "starting_structure": "a calculated one from the Open Quantum Materials Database"}, "values": {"electron_mass_mₑ": 0.62, "electron_masses_by_direction_mₑ": {"along a": 0.36, "along c": 0.68, "along b": 1.6}, "electron_density_of_states_mass_mₑ": 1.2, "effective_density_of_conduction_states_at_300_K_per_cm3": 3.2e+19, "conduction_bottom_at": "near k = (0.82, 0, 0)", "distance_to_the_next_conduction_band_eV": 0.5, "hole_mass_mₑ": 0.39, "hole_masses_by_direction_mₑ": {"along a": 0.22, "along b": 0.38, "along c": 1.9}, "hole_density_of_states_mass_mₑ": 0.49, "effective_density_of_valence_states_at_300_K_per_cm3": 8.7e+18, "valence_top_at": "zone-boundary point k = (0, 0, 0.5)", "distance_to_the_next_valence_band_eV": 0.5}, "ground_state": {"method": "r²SCAN", "program": "dft", "energy_above_hull_meV_per_atom": 80, "magnetic_order": "none"}, "notes_on_the_results": {"notes": ["The remaining notes are on the crystal's structure and ground state.", "Without spin–orbit coupling, a narrow gap in r²SCAN of a compound of Sb, Te, Hg or Tl can be too wide as well as too narrow."]}, "run_times": {"this_property": ["r²SCAN single point with band energies, 2 runs (8 atoms, 128 k-points): 8 s (bands at 1 k-point) and 11 s (bands at 62 k-points) on 4 vCPUs (AMD EPYC).", "r²SCAN single point with band energies, 5 runs (8 atoms, 128 k-points): from 9 s (bands at 249 k-points) to 12 s (bands at 243 k-points) on 16 vCPUs (AMD EPYC), summing to 50 s.", "BoltzTraP2, band interpolation and Boltzmann transport (8 atoms, 2 bands, 757 irreducible k-points): 23 s on 4 vCPUs (AMD EPYC).", "Together these used 16 vCPU-minutes."]}}